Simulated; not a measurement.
{"formula": "SrGa2I4", "space_group": "C2/m", "property": "effective masses", "method": {"name": "r²SCAN+rVV10 without spin–orbit coupling or phonons, as the bare bands' conductivity masses, averaged over each edge's carriers at 300 K", "program": "The DFT code and BoltzTraP2 26.3.1", "known_error": "In our tests against HSE06 with spin–orbit coupling, r²SCAN's mean masses were 8% off for the electrons of 12 semiconductors and 13% off for the holes of nine, which were mostly too light."}, "notes": ["A carrier's mass is the harmonic mean over directions.", "The distance to the next band is the least at one k-point, among the states within 0.1 eV of the edge.", "Spin–orbit coupling on its heavy atoms can change the masses markedly.", "Coordinates of k are in the reciprocal axes of the conventional cell.", "The remaining notes are on the crystal's structure and ground state.", "The gap of a halide in r²SCAN+rVV10 is typically 25 to 35% too narrow, by our tests."], "structure": {"cell": {"a": 17.173, "b": 4.696, "c": 7.848, "beta": 116.8}, "sites": [["Sr", "2a", 0, 0, 0], ["Ga", "4i", 0.2652, 0, 0.2871], ["I", "4i", 0.1227, 0, 0.4633], ["I", "4i", 0.377, 0, 0.0405]], "relaxed_in": "r²SCAN+rVV10", "starting_structure": "a calculated one from the Alexandria database"}, "values": {"electron_mass_mₑ": 0.43, "electron_masses_by_direction_mₑ": {"along b": 0.28, "at 8° from c": 0.42, "at 8° from the normal to the bc plane": 0.91}, "electron_density_of_states_mass_mₑ": 0.45, "effective_density_of_conduction_states_at_300_K_per_cm3": 7.6e+18, "conduction_bottom_at": "zone-boundary point k = (1, 0, 0)", "distance_to_the_next_conduction_band_eV": 0.43, "hole_mass_mₑ": 1.1, "hole_masses_by_direction_mₑ": {"at 9° from a": 0.66, "at 9° from the normal to the ab plane": 1.3, "along b": 2.2}, "hole_density_of_states_mass_mₑ": 1.5, "effective_density_of_valence_states_at_300_K_per_cm3": 4.6e+19, "valence_top_at": "zone-boundary point k = (1, 0, 0)", "distance_to_the_next_valence_band_eV": 0.44}, "ground_state": {"method": "r²SCAN+rVV10", "program": "dft", "energy_above_hull_meV_per_atom": 116, "magnetic_order": "none"}, "run_times": {"this_property": ["r²SCAN+rVV10 single point with band energies (7 atoms, 36 k-points, bands at 60 k-points): 11 s on 4 vCPUs (Intel Xeon).", "r²SCAN+rVV10 single point with band energies, 5 runs (7 atoms, 36 k-points): from 7 s (bands at 181 k-points) to 24 s (bands at 257 k-points) on 16 vCPUs (Intel Xeon), summing to 68 s.", "BoltzTraP2, band interpolation and Boltzmann transport (7 atoms, 4 bands, 750 irreducible k-points): 22 s on 4 vCPUs (AMD EPYC).", "Together these used 20 vCPU-minutes."]}}